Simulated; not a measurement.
{"formula": "Be5Te3Se2", "space_group": "I-4m2", "property": "vacancy", "of": {"defect": "Be vacancy", "site": ["Be", "4e", 0, 0, 0.1968], "charge": 0}, "method": {"name": "r²SCAN supercell, relaxed in a fixed cell", "program": "dft", "known_error": "In 25 pure metals the vacancy's energy was 0.3 eV from the measured one on average and up to 1.1 eV off, and five vacancies other than O's in compounds with a gap were 0.2 to 1.1 eV too low; no alloy or metallic compound was checked, and of magnetic compounds only two oxides, whose O vacancies were 0.3 and 0.9 eV too high."}, "notes": ["It is in a supercell of 90 atoms that repeats every 11.6 Å.", "In the compound the chemical potential of Be is at most its element's, and wherever it is lower, the vacancy costs less by as much.", "This functional tends to spread holes that may really be localised, with a distortion and a deep level, and no starting structure was made to localise a single one.", "Only the neutral defect was calculated, though in a crystal with a gap a charged one may cost less.", "An element's sites are numbered in the order in which the structure lists them.", "The values leave out spin–orbit coupling.", "The remaining notes are on the crystal's structure and ground state.", "The gap in r²SCAN is typically 20 to 30% too narrow, by our tests.", "With spin–orbit coupling a gap in r²SCAN is usually too narrow, so it needn't be nearer the real one than the gap without."], "caution": "Some of these results are doubtful; see the notes after them.", "structure": {"cell": {"a": 3.871, "c": 27.197}, "sites": [["Be", "2a", 0, 0, 0], ["Be", "4e", 0, 0, 0.1968], ["Be", "4e", 0, 0, 0.4098], ["Te", "2c", 0, 0.5, 0.25], ["Te", "4f", 0, 0.5, 0.6437], ["Se", "4f", 0, 0.5, 0.0451]], "relaxed_in": "r²SCAN", "starting_structure": "a calculated one, made by putting other elements into a structure from the Materials Project or the Crystallography Open Database and relaxing it with the learned potential PET-OMat"}, "values": {"formation_energy_with_its_atom_put_in_its_element_eV": 2.4, "the_same_with_no_atom_moved_eV": 2.49, "element_as": "hcp Be (space group P6_3/mmc)", "change_of_net_moment_muB": null}, "ground_state": {"method": "r²SCAN", "program": "dft", "energy_above_hull_meV_per_atom": 34, "magnetic_order": "none"}, "notes_on_the_results": {"notes": ["Of the sites that DFT relaxed, the cheapest is Be2.", "Relaxing moves the nearest atoms: 4 Te by 0.04 Å inwards on average.", "It has a moment of 0.63 μB. This cell's electrons don't divide between the spins in whole numbers, as a lone defect's would, so its moment is unsure. The crystal's gap in r²SCAN is 2.33 eV, and the vacancy leaves 2.0 holes in the valence band or near it. Electrons or holes crowd the band of so small a cell, and an estimate of that, 0.02 eV, has been taken off the energy.", "A learned potential (PET-OMat) gave DFT its first guesses, and found no other low minimum by pushing the atoms around this vacancy. Eight further starting structures for DFT had a new bond between two of the vacancy's anions. Those gave no clearly lower form. Also relaxed: Be3, 0.20 eV higher (its largest move is Be's 0.09 Å); Be1 from its first guess, 0.51 eV higher (its largest move is Se's 0.10 Å); Be1 from a starting structure with bonded anions, 1.52 eV higher (its largest move is Se's 0.65 Å and its shortest new contact is Se–Se at 2.48 Å)."]}, "run_times": {"this_property": ["The learned potential PET-OMat, relaxations of a supercell with a vacancy (89 atoms, 3 defect positions): 47 s on 16 vCPUs (AMD EPYC).", "r²SCAN relaxation in a fixed cell, 20 runs (9 k-points): from 29 s (89 atoms, 4 steps) to 2.2 min (89 atoms, 9 steps) on 16 vCPUs, summing to 27 min.", "r²SCAN single point, 26 runs (89 atoms, 9 k-points): from 24 s to 89 s (spin-polarised) on 16 vCPUs (AMD EPYC), summing to 28 min.", "r²SCAN single point (10 atoms, 81 k-points): 8 s on 4 vCPUs (AMD EPYC).", "Together these used 15 vCPU-hours.", "Its runs, timed or not, include those on the perfect crystal, but not any shared ones behind its element's energy."]}}